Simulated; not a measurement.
{"material": "amorphous Hf₉₁Zr₉ oxynitride with 35% N", "family": "amorphous high-κ oxides", "design": {"base": "Hf", "second": "Zr", "second_percent": 9, "third": null, "third_percent": 0, "fourth": null, "fourth_percent": 0, "nitrogen": 35}, "nominal_atomic_percent": {"Hf": 33.68, "N": 22.05, "O": 40.94, "Zr": 3.33}, "method": "One cell of this glass, which learned potentials quenched from the melt and DFT then relaxed. One cell's values scatter about the glass's. Springs kept the hot anions from pairing. So fast a quench leaves more disorder than a real glass has, and the composition may really crystallise or unmix. VASP then calculated the cells in r²SCAN+rVV10 at one k-point, without spin. A cell counts as relaxed if no force is over 0.15 eV/Å. A learned potential proposes how the ions follow a strain or a field, and directions in which it slides are pinned. That can leave one cell's modulus a fifth too high. The moduli are Voigt's averages, an upper bound. Neighbours are counted within 1.32 times the cation's usual distance to its three nearest anions, and their means are over the cations. The mean bond length averages each kind of bond's median. The formation energy is from the elements' crystals and molecules, whose runs had their own cutoff and k-meshes, with no correction. The electrons' responses are plain r²SCAN's. The spectrum is of independent electrons on a finer mesh, with the empty bands raised by HSE06's shift. Tauc's line is fitted where α is 30,000 to 200,000 per cm, and no gap is given where it ends well below the cells' lowest transitions. The index is at 633 nm, from ε∞ in a finite field, with that spectrum's dispersion.", "check_against_measurements": {"summary": "Against measurements on dense films and bulk glasses of oxides and oxynitrides, this method's mean error, and its root-mean-square error in a change, were: density 1% low and 5% (45 cases); Young's modulus 18% low and 21% (29 cases); index 1% high and 3% (34 cases); dielectric constant κ 3% low and 37% (76 cases); Tauc gap 13% low and 23% (31 cases, and 1 with no value). Over amorphous materials of all sorts, they were 1% high and 2% for 50 bond lengths, and 1% high and 13% for 53 coordination numbers. No formation energy or thermal conductivity was compared.", "properties": {"density": {"bar": "met", "least_change_taken_as_resolved": "12%"}, "Young's modulus": {"bar": "missed, with an error in a change of 21% (23% among films), against a bar of 11% and 64% for predicting no change", "least_change_taken_as_resolved": "26%"}, "refractive index": {"bar": "missed, with an error in a change of 4.1% among films, against a bar of 3.5% and 19% for predicting no change", "least_change_taken_as_resolved": "7%"}, "dielectric constant κ": {"bar": "missed, with an error in a change of 37% (45% among films), against a bar of 15% and 90% for predicting no change", "least_change_taken_as_resolved": "57%"}, "Tauc gap": {"bar": "missed, with an error in a change of 23%, against a bar of 9% and 39% for predicting no change", "least_change_taken_as_resolved": "26%"}, "mean bond length": {"bar": "missed, with an error in a change of 2.7% among films, against a bar of 2% and 22% for predicting no change", "least_change_taken_as_resolved": "4%"}, "mean coordination number": {"bar": "missed, with an error in a change of 13% (15% among films), against a bar of 10% and 69% for predicting no change", "least_change_taken_as_resolved": "17%"}}}, "atoms_in_the_cell": {"Hf": 33, "N": 22, "O": 41, "Zr": 4}, "density_g_per_cm3": 9.346, "youngs_modulus_gpa": 162.942, "mean_coordination": 6.0, "mean_bond_length_angstrom": 2.127, "formation_energy_ev_per_atom": -2.983, "bulk_modulus_gpa": 119.272, "shear_modulus_gpa": 64.034, "failures": [], "structure_from_the_learned_potential": {"cubic_cell_side_angstrom": 10.856, "positions_angstrom": {"Hf": [[3.046, 7.717, 8.599], [8.334, 0.055, 6.31], [10.152, 5.73, 9.741], [6.302, 8.595, 8.927], [4.881, 5.724, 0.627], [0.463, 4.618, 4.781], [1.554, 10.294, 6.4], [3.054, 6.92, 4.244], [7.616, 3.447, 0.667], [5.06, 4.183, 3.621], [6.646, 10.406, 0.57], [9.579, 7.497, 3.865], [9.729, 9.251, 1.164], [7.782, 7.066, 0.49], [4.054, 0.434, 8.207], [6.812, 1.846, 8.939], [0.347, 7.023, 6.834], [4.586, 10.145, 4.782], [1.072, 2.462, 8.161], [2.675, 1.938, 4.451], [1.649, 0.173, 10.278], [2.396, 5.037, 9.839], [9.869, 1.332, 0.584], [8.906, 3.9, 6.986], [10.473, 1.687, 3.739], [2.138, 4.367, 2.044], [8.292, 3.992, 3.743], [3.253, 4.598, 6.57], [6.337, 6.357, 5.571], [6.562, 8.245, 3.167], [4.375, 2.369, 0.868], [6.426, 5.298, 8.485], [6.096, 2.301, 6.005]], "N": [[8.461, 0.013, 1.444], [6.028, 10.116, 2.638], [4.455, 5.614, 5.153], [6.217, 6.609, 10.032], [6.408, 0.285, 5.318], [1.099, 3.125, 3.401], [3.316, 6.796, 10.585], [10.482, 10.342, 10.367], [1.025, 0.525, 4.707], [8.901, 2.668, 2.198], [3.538, 4.085, 0.31], [6.91, 4.474, 6.463], [3.511, 0.319, 6.178], [1.89, 0.546, 8.21], [6.604, 2.733, 3.947], [5.145, 2.089, 7.816], [7.96, 1.878, 7.21], [3.616, 2.845, 2.691], [1.881, 5.944, 5.871], [8.377, 8.028, 2.235], [9.61, 3.173, 5.074], [7.886, 8.938, 10.341]], "O": [[1.506, 5.806, 3.339], [3.456, 0.28, 3.48], [0.071, 8.675, 2.711], [5.107, 8.102, 4.672], [1.621, 3.173, 6.112], [2.519, 8.967, 4.932], [0.182, 0.553, 2.101], [10.616, 8.239, 5.397], [5.903, 7.131, 1.687], [0.827, 4.878, 0.243], [3.596, 1.088, 10.338], [10.422, 3.748, 8.402], [3.967, 5.757, 8.146], [3.859, 5.613, 2.536], [5.19, 9.094, 10.786], [0.687, 1.998, 10.245], [6.387, 7.119, 7.444], [4.208, 3.087, 5.327], [6.127, 0.032, 9.355], [6.288, 1.596, 0.842], [2.6, 3.593, 8.435], [6.313, 3.678, 9.807], [9.891, 7.378, 0.031], [9.737, 5.535, 3.609], [10.022, 5.484, 6.253], [2.986, 8.236, 2.632], [9.826, 7.394, 8.316], [1.15, 6.258, 8.741], [5.912, 4.114, 1.572], [1.647, 8.514, 7.427], [8.613, 5.16, 0.394], [8.41, 5.198, 8.646], [8.958, 0.336, 4.369], [4.455, 9.106, 8.098], [2.399, 9.129, 9.867], [8.516, 2.208, 10.189], [10.177, 10.448, 7.217], [7.779, 7.749, 4.825], [2.307, 10.281, 1.231], [6.818, 5.474, 3.75], [7.741, 9.529, 7.686]], "Zr": [[1.675, 9.942, 3.15], [9.493, 9.274, 8.836], [7.302, 0.858, 3.258], [3.452, 8.638, 0.727]]}}, "structure_relaxed_by_dft": {"cubic_cell_side_angstrom": 10.865, "positions_angstrom": {"Hf": [[3.047, 7.715, 8.611], [8.339, 0.051, 6.321], [10.154, 5.741, 9.758], [6.31, 8.607, 8.917], [4.888, 5.734, 0.635], [0.461, 4.625, 4.785], [1.523, 10.279, 6.408], [3.064, 6.913, 4.257], [7.614, 3.463, 0.651], [5.071, 4.185, 3.627], [6.649, 10.423, 0.557], [9.592, 7.52, 3.887], [9.745, 9.274, 1.175], [7.79, 7.09, 0.489], [4.064, 0.43, 8.215], [6.809, 1.843, 8.962], [0.349, 7.02, 6.858], [4.564, 10.131, 4.799], [1.071, 2.451, 8.128], [2.693, 1.935, 4.454], [1.65, 0.166, 10.282], [2.392, 5.032, 9.843], [9.885, 1.358, 0.569], [8.91, 3.904, 6.996], [10.501, 1.678, 3.75], [2.122, 4.382, 2.046], [8.307, 4.008, 3.726], [3.255, 4.581, 6.588], [6.34, 6.37, 5.58], [6.567, 8.243, 3.17], [4.389, 2.391, 0.87], [6.427, 5.3, 8.496], [6.088, 2.282, 6.009]], "N": [[8.464, 0.022, 1.444], [6.026, 10.12, 2.612], [4.455, 5.607, 5.17], [6.226, 6.622, 10.038], [6.414, 0.274, 5.304], [1.117, 3.132, 3.419], [3.313, 6.801, 10.599], [10.488, 10.362, 10.376], [1.035, 0.512, 4.701], [8.898, 2.685, 2.183], [3.532, 4.101, 0.322], [6.909, 4.486, 6.481], [3.509, 0.334, 6.185], [1.895, 0.538, 8.213], [6.62, 2.74, 3.963], [5.147, 2.108, 7.838], [7.946, 1.881, 7.212], [3.618, 2.853, 2.701], [1.887, 5.935, 5.886], [8.39, 8.039, 2.244], [9.614, 3.185, 5.066], [7.909, 8.957, 10.342]], "O": [[1.501, 5.812, 3.347], [3.472, 0.273, 3.482], [0.056, 8.703, 2.743], [5.109, 8.084, 4.667], [1.628, 3.164, 6.12], [2.536, 8.97, 4.954], [0.177, 0.569, 2.091], [10.648, 8.257, 5.42], [5.909, 7.155, 1.673], [0.827, 4.888, 0.258], [3.606, 1.085, 10.361], [10.445, 3.751, 8.392], [3.951, 5.758, 8.165], [3.867, 5.628, 2.545], [5.204, 9.097, 10.776], [0.694, 1.991, 10.241], [6.392, 7.123, 7.455], [4.216, 3.085, 5.334], [6.124, 0.014, 9.325], [6.304, 1.605, 0.775], [2.596, 3.583, 8.449], [6.296, 3.696, 9.821], [9.904, 7.402, 0.02], [9.745, 5.557, 3.63], [10.035, 5.488, 6.265], [2.981, 8.243, 2.642], [9.816, 7.378, 8.321], [1.15, 6.267, 8.754], [5.903, 4.099, 1.571], [1.631, 8.52, 7.463], [8.617, 5.181, 0.404], [8.418, 5.183, 8.667], [8.974, 0.344, 4.385], [4.463, 9.086, 8.076], [2.438, 9.147, 9.872], [8.526, 2.227, 10.189], [10.204, 10.475, 7.209], [7.792, 7.761, 4.837], [2.291, 10.272, 1.228], [6.813, 5.497, 3.743], [7.769, 9.538, 7.698]], "Zr": [[1.679, 9.945, 3.145], [9.518, 9.272, 8.856], [7.312, 0.846, 3.265], [3.472, 8.644, 0.735]]}}, "run_times": ["melt and quench on the learned potential PET-MAD-S 1.6 (with VASP's single points, to correct its pressure), 6 runs (100 atoms): 6,469 to 6,926 s each on 4 vCPUs (AMD EPYC).", "r²SCAN+rVV10 relaxation in VASP, 6 runs (100 atoms): 392 to 860 s each on 16 vCPUs (AMD EPYC, Intel Xeon).", "r²SCAN response to a field in VASP, 4 runs (100 atoms): 1,163 to 2,040 s each on 16 vCPUs (AMD EPYC, Intel Xeon).", "r²SCAN+rVV10 force constants in VASP, 4 runs (100 atoms): 647 to 1,039 s each on 16 vCPUs (AMD EPYC).", "r²SCAN+rVV10 elastic constants in VASP, 6 runs (100 atoms): 1,104 to 1,436 s each on 16 vCPUs (AMD EPYC, Intel Xeon).", "HSE06 levels in VASP, 4 runs (100 atoms): 234 to 440 s each on 16 vCPUs (AMD EPYC, Intel Xeon).", "r²SCAN optical spectrum in VASP, 4 runs (100 atoms): 688 to 1,286 s each on 16 vCPUs (AMD EPYC, Intel Xeon)."]}